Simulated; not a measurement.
{"formula": "Ce2Fe17H3", "space_group": "R-3m", "property": "Bader charges", "method": {"name": "r²SCAN, with Bader's analysis of the density", "program": "our DFT code", "known_error": "In our tests on over 100 crystals, our DFT code's and VASP's mean charges of an element differed by 0.01 e in the median, and by about 0.3 e at most, in perchlorates, where our DFT code's match a calculation with all the electrons."}, "notes": ["Sites are numbered by element in the order of the structure's list, and are given only where an element's atoms differ by 0.05 e or more.", "A Bader charge is not an oxidation state: in a salt it's usually smaller, and in an alloy it also counts how the atoms share the space.", "Our own script averages the atoms' charges, and gives any maximum of the density on a bond between two like atoms of a non-metal or metalloid to those atoms.", "Electrons between the atoms, as in an electride, count as an atom's unless the density has a maximum there.", "The remaining notes are on the crystal's structure and ground state.", "r²SCAN leaves the 4f electron of trivalent Ce at the Fermi level, which can make an insulator a metal. A partly filled 4f shell has several states in r²SCAN, and a calculation can end in one that is up to 0.1 eV per atom above the lowest.", "r²SCAN can give a metal moments that are too large, or that the real one lacks, and can choose the wrong order.", "r²SCAN puts the magnetic metals Cr, Fe and Co too low in energy beside many of their compounds, so this crystal's energy above the hull may be too high."], "structure": {"cell": {"a": 8.666, "c": 12.399}, "sites": [["Ce", "6c", 0, 0, 0.3419], ["Fe", "6c", 0, 0, 0.0968], ["Fe", "9d", 0.5, 0, 0.5], ["Fe", "18f", 0.2817, 0, 0], ["Fe", "18h", 0.165, 0.835, 0.1766], ["H", "9e", 0.5, 0, 0]], "relaxed_in": "r²SCAN", "starting_structure": "a calculated one from the Materials Project"}, "values": {"mean_charges_e": {"Ce": 1.45, "Fe": -0.08, "H": -0.5}, "charges_of_unlike_sites_e": {"Fe1": 0.09, "Fe2": -0.21, "Fe3": -0.04, "Fe4": -0.12}, "mean_basin_volumes_Å3": {"Ce": 18.9, "Fe": 12.8, "H": 4.6}}, "ground_state": {"method": "r²SCAN", "program": "our DFT code", "energy_above_hull_meV_per_atom": 112, "magnetic_order": "ferrimagnetic"}, "run_times": {"this_property": ["Our DFT code, r²SCAN single point with Bader charges (22 atoms, 400 k-points, spin-polarised): 87 s on 16 vCPUs (AMD EPYC)."]}}